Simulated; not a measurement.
{"formula": "Pd7Se2", "space_group": "P2_1/c", "property": "surface energy and work function", "of": {"face": "(1 0 0)", "termination": "Pd, with Pd at 0.97 Å and Se at 1.10 Å beneath it as cut"}, "method": {"name": "r²SCAN on a slab", "program": "dft", "known_error": "In our r²SCAN tests, work functions were 0.2 eV too low on average and up to 0.7 (37 faces of 16 crystals), and five elements' mean surface energies within 21% of measurement; compounds' are untested."}, "notes": ["The surface stress is rough: in our test on one face of a metal, it went from 0.8 to 1.9 N/m with the mesh and the thickness.", "The cut breaks 31.4 Pd–Pd (2.86 to 3.09 Å) and 15.7 Pd–Se (2.48 to 2.55 Å) bonds per nm², for the two new faces together.", "The slab is bare and stoichiometric. A learned potential (PET-OMat) chose its cut and starting positions, from which r²SCAN relaxed it. A reconstruction may have been missed, and no other thickness was tried."], "structure": {"cell": {"a": 5.596, "b": 5.372, "c": 9.485, "beta": 93.62}, "sites": [["Pd", "2a", 0, 0, 0], ["Pd", "4e", 0.0708, 0.1547, 0.2926], ["Pd", "4e", 0.2955, 0.0816, 0.5738], ["Pd", "4e", 0.4696, 0.5985, 0.6498], ["Se", "4e", 0.2733, 0.7281, 0.8787]], "relaxed_in": "r²SCAN", "starting_structure": "a measured one from the Crystallography Open Database", "slab": {"atoms": 36, "thickness_A": 11.2, "surface_cell": {"a": 5.37, "b": 9.48, "gamma": 90.0}}}, "values": {"surface_energy_J_per_m2": 1.09, "work_function_eV": 4.8, "tensile_surface_stress_averaged_over_directions_N_per_m": 1.0, "outer_atoms_move_out_from_slab_middle_A": {"Pd": -0.43}}, "ground_state": {"method": "r²SCAN", "program": "dft", "energy_above_hull_meV_per_atom": 17, "magnetic_order": "none"}, "notes_on_the_results": {"notes": ["Another cut of this face gives 1.02 J/m², as the mean of its two sides.", "Another cut of this face gives 1.05 J/m², as the mean of its two sides."]}, "run_times": {"this_property": ["The learned potential PET-OMat, first guess at the structure, which DFT may not use (18 atoms): 9 s on 4 vCPUs (Intel Xeon).", "The learned potential PET-OMat, screening and relaxations of candidate slabs, 3 runs (at most 112 atoms): from 76 s (1 face) to 6.3 min (15 faces) on 16 vCPUs (AMD EPYC), summing to 9.2 min.", "r²SCAN relaxation in a fixed cell, 6 runs (cell with vacuum): from 61 s (36 atoms, 28 k-points, 6 steps) to 7.2 min (72 atoms, 28 k-points, 7 steps) on 16 vCPUs, summing to 18 min.", "r²SCAN single point, 8 runs: from 55 s (18 atoms, 792 k-points) to 5.7 min (72 atoms, 60 k-points, cell with vacuum) on 16 vCPUs, summing to 20 min.", "r²SCAN single point, 2 runs (18 atoms): 4 s (770 k-points) and 5 s (990 k-points) on one H100 GPU.", "Together these used 13 vCPU-hours and 9 s of an H100.", "These runs were for 6 cuts of its faces together."]}}